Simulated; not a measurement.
{"formula": "Sc6Ga2CN", "space_group": "Fm-3m", "property": "orbital make-up of the electronic states", "method": {"name": "r²SCAN, with Löwdin's projections of the states", "program": "our DFT code", "known_error": "In our tests on 61 crystals, our DFT code and VASP agreed within 0.05 eV on a centre and 1 point on a share nine times in ten, but another choice of orbitals often changes a share by 10 to 60% of itself, and typically moves a centre by 0.1 eV, or by 0.3 for an early metal's d and 0.7 for a metal's p."}, "notes": ["Our DFT code projects the states on free atoms' orbitals, made orthogonal by Löwdin's method, and our own script averages over energy, so counts and shares are approximate.", "A shell's centre is the mean energy of the middle 80% of its filled states, over all its element's atoms, and its marks are the means around their 10% and 90% points. Its count includes its share of the bonds, so a formally empty shell has one too.", "What a shell has below the lowest energy that is counted, as in the 2s bands of N, O and F, is left out, so its count can be short.", "Energies are from the Fermi level, and states are counted down to −12 eV, or −17 for Ga 4s. A shell may have gaps between its marks, so its centre is a mean and needn't be a level. Weight in a distant band can pull a mark far out, and the centre too.", "Densities of states are of both spins, and are converged to about 5%, except beside narrow peaks and in dips. Those at the Fermi level are averaged over about 0.1 eV, so beside a steep edge they take in its tail.", "The rest of the states lies in shells that aren't named, such as most elements' outer s, or in no orbital, as between the atoms. Most metals' empty p shells aren't projected on, so their neighbours' counts and shares take in part of that weight.", "The d shell of Sc is wide enough to take in part of the neighbours' states, so its weight in the filled states and at the Fermi level can be too high."], "values": {"filled_shells": {"Sc 3d": {"electrons_per_atom": 1.7, "centre_eV": -2.3, "lower_mark_eV": -5.7, "upper_mark_eV": -0.6}, "Ga 4s": {"electrons_per_atom": 1.3, "centre_eV": -6.5, "lower_mark_eV": -7.1, "upper_mark_eV": -4.7}, "Ga 4p": {"electrons_per_atom": 2.9, "centre_eV": -1.83, "lower_mark_eV": -3.6, "upper_mark_eV": -1.1}, "C 2p": {"electrons_per_atom": 3.5, "centre_eV": -2.83, "lower_mark_eV": -4.1, "upper_mark_eV": -1.9}, "N 2p": {"electrons_per_atom": 4.3, "centre_eV": -4.52, "lower_mark_eV": -5.1, "upper_mark_eV": -2.8}}, "states_at_the_fermi_level_per_eV_per_atom": 0.35, "mean_states_per_eV_per_atom_in_ranges_from_the_fermi_level": {"−1.5 to 0 eV": 0.46, "−0.3 to 0 eV": 0.25, "0 to 0.3 eV": 0.43, "0 to 1.5 eV": 0.71}, "shares_at_the_fermi_level_percent": {"Sc 3d": 95, "C 2p": 1, "the rest": 3}, "states_at_the_fermi_level_per_eV_per_atom_of_its_element": {"Sc 3d": 0.56, "Ga 4s": 0.001, "Ga 4p": 0.008, "C 2p": 0.02, "N 2p": 0.015}}, "structure": {"cell": {"a": 8.832}, "sites": [["Sc", "24e", 0.2507, 0, 0], ["Ga", "8c", 0.25, 0.25, 0.25], ["C", "4a", 0, 0, 0], ["N", "4b", 0.5, 0.5, 0.5]], "relaxed_in": "r²SCAN", "starting_structure": "a calculated one from the Alexandria database"}, "ground_state": {"method": "r²SCAN", "program": "our DFT code", "energy_above_hull_meV_per_atom": 0, "magnetic_order": "none"}, "notes_on_the_results": {"notes": ["Within 1.5 eV of the Fermi level the density of states, per eV and atom and averaged over about 0.1 eV, is highest (2.07) at the upper end of that range. Within 1.5 eV of the Fermi level it is lowest (0.051) at −0.55 eV."]}, "run_times": {"this_property": ["Our DFT code, r²SCAN single point with density of states (10 atoms, 7×7×7 k-mesh, 13×13×13 k-mesh for the density of states): 23 s on 4 vCPUs (AMD EPYC)."]}}